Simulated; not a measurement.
{"subject": "A step of wet etching: the Si–Ge bond of Si(GeH₃)₃–GeH₃, attacked in water by H₃O⁺ (hydrolysis), with 3 further water molecules", "context": "The cluster is a free molecule that stands for one site of SiGe, with no lattice to hold it. The etchant is met in acid baths. Clusters and etchants are crossed systematically, so this needn't be a workable etch, and one step's rate isn't a film's etch rate.", "cluster_smiles": "[GeH3][Si:1]([GeH3])([GeH3])[GeH3:2]", "etchant_smiles": "[OH3+:3]", "numbered_atoms": "1 is the centre, 2 leaves it, and 3 or an atom like it attacks. Protons on N, O, S and halogens are free to move, so the names are of the starting forms.", "total_charge": 1, "method": {"search": "A learned potential (OrbMol-v2), with a correction for the solvent that we fitted to DFT, searched at random for the complexes, intermediates and saddles, with protons passing directly or by way of the other molecules. It kept only paths on which the named etchant breaks the named bond, though a water may bind the centre too, and which leave the cluster's other bonds whole. So an attack by another of the molecules, on another bond or on a capping group may be faster. Most of that search ran on a quicker network that we taught to copy the potential, which then refined the lowest. All structures are closed shells, so no path by way of radicals, or of the solid's own electrons and holes, was searched.", "structures_and_vibrations": "B3LYP-D4 in PySCF, in a C-PCM continuum of water with SMD's radii (but at least 2 Å for metals), then converged the lowest candidates, followed each saddle downhill to both its ends by relaxations in short steps, and gave the vibrations, by differences of its forces. Its basis is def2-SVP on H to F, and def2-TZVP on heavier atoms without the main groups' f functions, with diffuse functions on N, chalcogens and halogens. Every structure, vibration and energy here is from DFT or beyond. ", "energies": "Final energies are single points by PySCF, in the def2-TZVPD basis with density fitting, in SMD's continuum of water at 25 °C, with SMD18's radii for Br and I and at least 2 Å for each metal. Elements past Kr have def2's scalar-relativistic core potentials, and there is no other relativity, no spin–orbit coupling and no counterpoise correction. The second continuum is C-PCM, with 1.2 times the van der Waals radii (1.32 Å for H, and at least 2.4 Å for metals) and no surface tensions. The values in a vacuum are on the same structures. There most ions with two or more negative charges don't bind their last electrons, which only the basis holds in. CCSD(T) is a composite estimate of its basis limit in a vacuum, with ωB97M-V's solvation energy added: Hartree–Fock in quadruple zeta, MP2's correlation extrapolated from triple and quadruple zeta (both by PySCF), and Psi4's DLPNO-CCSD(T) less its local MP2 in triple zeta, with its normal cut-offs, but for a tight one on pairs and looser ones on triples. The bases are jun-cc-pV(n+d)Z for H, B to F and Al to Cl, cc-pwCVnZ for the d block, and aug-cc-pwCVnZ less its highest diffuse shell for the heavier p block, with core potentials from Cu on. The d block's outer cores and the heavier p block's d shells are correlated, and other cores are frozen. On 14 small reactions of ours, the local approximation was 0.014 eV (0.6% of their mean size) from canonical CCSD(T) on average, and at most 0.04 eV (3%), and bound every complex a little too weakly.", "charges_and_bond_orders": "Charges, Wiberg's bond orders (both in intrinsic atomic orbitals) and frontier levels are ωB97M-V's in SMD. Atoms are numbered by their lines in that point's own structure, and angles are in degrees.", "free_energies": "A free energy adds to each method's energy the zero-point and thermal terms of a rigid rotor and harmonic oscillator, with Grimme's free-rotor entropy for soft modes, at 1 mol/L. Each state is the lowest arrangement that was found for it, with no symmetry number or entropy of conformers, so values are for one bond. Changes of conformer and of hydrogen bonds, the moves of protons away from an intermediate's centre or within the reactants' and products' complexes, and a metal's uptake of water are all taken to be fast.", "barriers_and_rates": "The barrier is the largest rise in free energy along the path, from the separate reactants, their complex, or any intermediate that is reached before that rise's top. B3LYP-D4, with estimated thermal terms, judges which minima off the path are so reached. But where such a minimum seemed deep enough to raise the barrier, and its way in lay within about 30 kJ/mol of that top, ωB97M-V at 25 °C settles it for all methods. Every method's barrier is along the path that is lowest by ωB97M-V, which needn't be its own lowest. Rates are Eyring's, with no tunnelling or recrossing. The continuum is that of pure water at 25 °C at every temperature, which is a rough stand-in for a hot or concentrated bath, and its own entropy is counted in the energy. Bringing molecules together costs a gas's entropy here, so a barrier from the separate reactants probably grows too fast with temperature, by roughly 15 kJ/mol in 100 K, and these rates give no reliable activation energy."}, "known_errors": "These calculations missed their check against measurements, in every method. On 31 measured rates of molecules in water, ωB97M-V's barriers are 13 kJ/mol (17%) off on average, which is over a hundredfold in rate. It orders 49 of 53 clearly different pairs of molecules' rates rightly, but its differences are about as far off as the measured ones are large. Against 19 etch rates of Si, Ge and their compounds, each taken as one site's barrier, it's 27 kJ/mol (30%) off, and orders only 16 of 21 clear pairs rightly, so it doesn't predict selectivities. Its 22 activation energies are 30 kJ/mol (51%) too low on average. No molecule tested an oxidation, fluoride's attack on Si, or any bond of Si or Ge but Si–O, and nothing tested HfO₂, ZrO₂, a low-k film or any III–V compound but AlN. For bonds of Ge, ωB97M-V rightly makes SiGe slower than Si in TMAH, but with a barrier 40 kJ/mol (46%) too high. That of Ge in H₂O₂ is 57 (83%) too high, which wrongly makes it slower than Si there, though it really etches far faster. H₃O⁺ has to stay beside the bond, and one of its own few waters attacks, so its barrier is probably higher than in a bath. Water's own path also runs in such a bath, so a barrier above water's doesn't mean that this etchant slows the step. In our own tests, three new searches in place of the one, with an earlier and less thorough way of following them up, moved 102 barriers by 4 kJ/mol (6%) on average, 13 of them by over 10, and by at most 26. Converging and vibrating the structures again in a triple-zeta basis on every atom moved 21 smaller cases' barriers by 1.2 kJ/mol (1.4%) on average, and by at most 4. The forces leave out the grid's response. Adding it, on a finer grid, moved 34 structures' free energies by 0.3 kJ/mol on average (0.4% of a typical barrier), and by at most 3.", "separate_reactants": {"about": "The zero of every level is the cluster alone at 1 mol/L, and the etchant together with its waters at 1 mol/L, each in the continuum.", "cluster": {"centre": "Si2", "centre's_charge": -0.01, "centre's_neighbours": [{"atoms": "Si2–Ge5", "group": "GeH₃, which leaves", "length_ang": 2.39, "bond_order": 0.99, "charge": 0.26}, {"atoms": "Si2–Ge1", "group": "GeH₃", "length_ang": 2.391, "bond_order": 0.99, "charge": 0.26, "angle_from_the_leaving_atom": 110}, {"atoms": "Si2–Ge3", "group": "GeH₃", "length_ang": 2.39, "bond_order": 0.99, "charge": 0.26, "angle_from_the_leaving_atom": 110}, {"atoms": "Si2–Ge4", "group": "GeH₃", "length_ang": 2.39, "bond_order": 0.99, "charge": 0.26, "angle_from_the_leaving_atom": 109}], "highest_filled_eV": -9.429, "lowest_empty_eV": 1.187}, "etchant_with_its_waters": {"molecules": "H₃O⁺ + 3 H₂O", "highest_filled_eV": -12.24, "imaginary_modes_counted_as_real_per_cm": ["30i"]}}, "mechanism": "direct: no adduct of the new group was found to lie on the path", "lowest_path_found": [{"point": "the reactants' complex", "molecules": "Ge₄SiH₁₂ + H₃O⁺ + 3 H₂O", "free_energy_at_25_C_kJ_per_mol": {"ωB97M-V": 30.8, "PBE0-D3(BJ)": 26.5, "r²SCAN-D4": 31.6, "LC-ωPBE-D3(BJ)": 29.0, "ωB97M-V in C-PCM": 53.9}, "energy_without_thermal_terms_by_ωB97M-V_kJ_per_mol": -27.7, "centre": "Si2", "centre's_charge": -0.02, "centre's_neighbours": [{"atoms": "Si2–Ge5", "group": "GeH₃, which leaves", "length_ang": 2.393, "bond_order": 0.99, "charge": 0.26}, {"atoms": "Si2–Ge1", "group": "GeH₃", "length_ang": 2.392, "bond_order": 0.99, "charge": 0.26, "angle_from_the_leaving_atom": 108}, {"atoms": "Si2–Ge3", "group": "GeH₃", "length_ang": 2.392, "bond_order": 0.99, "charge": 0.26, "angle_from_the_leaving_atom": 109}, {"atoms": "Si2–Ge4", "group": "GeH₃", "length_ang": 2.392, "bond_order": 0.99, "charge": 0.26, "angle_from_the_leaving_atom": 109}]}, {"point": "saddle 1", "what": "Between the two ends of its descents, Si2–O9 forms, Si2–Ge5 breaks, H28 moves from O8 to Ge5 and H30 moves from O9 to O7.", "unstable_mode_per_cm": "102i", "that_mode_mostly_changes": ["Ge5–H28", "Si2–Ge5", "O7–H30"], "free_energy_at_25_C_kJ_per_mol": {"ωB97M-V": 189.0, "PBE0-D3(BJ)": 193.8, "r²SCAN-D4": 189.8, "LC-ωPBE-D3(BJ)": 204.3, "ωB97M-V in C-PCM": 214.0}, "energy_without_thermal_terms_by_ωB97M-V_kJ_per_mol": 125.3, "centre": "Si2", "centre's_charge": 0.45, "centre's_neighbours": [{"atoms": "Si2–Ge5", "group": "GeH₃, which leaves", "length_ang": 3.395, "bond_order": 0.12, "charge": -0.3}, {"atoms": "Si2–Ge1", "group": "GeH₃", "length_ang": 2.399, "bond_order": 0.98, "charge": 0.26, "angle_from_the_leaving_atom": 78}, {"atoms": "Si2–Ge3", "group": "GeH₃", "length_ang": 2.401, "bond_order": 0.98, "charge": 0.26, "angle_from_the_leaving_atom": 86}, {"atoms": "Si2–Ge4", "group": "GeH₃", "length_ang": 2.4, "bond_order": 0.97, "charge": 0.25, "angle_from_the_leaving_atom": 80}, {"atoms": "Si2–O9", "group": "OH₂", "length_ang": 1.831, "bond_order": 0.53, "charge": -0.7, "hydrogen_bonds_accepted": 0, "angle_from_the_leaving_atom": 173}], "other_changing_bonds": [{"atoms": "Ge5–H28", "length_ang": 2.155, "bond_order": 0.24}, {"atoms": "O7–H30", "length_ang": 1.389, "bond_order": 0.27}, {"atoms": "O8–H28", "length_ang": 1.06, "bond_order": 0.61}, {"atoms": "O9–H30", "length_ang": 1.082, "bond_order": 0.56}], "other_imaginary_modes_counted_as_real_per_cm": ["21i"]}, {"point": "the products' complex", "molecules": "Ge₃SiH₁₀O + GeH₄ + H₃O⁺ + 2 H₂O", "free_energy_at_25_C_kJ_per_mol": {"ωB97M-V": 7.5, "PBE0-D3(BJ)": 20.3, "r²SCAN-D4": 14.4, "LC-ωPBE-D3(BJ)": 12.9, "ωB97M-V in C-PCM": 27.7}, "energy_without_thermal_terms_by_ωB97M-V_kJ_per_mol": -46.0, "centre": "Si2", "centre's_charge": 0.59, "centre's_neighbours": [{"atoms": "Si2–Ge5", "group": "GeH₄, which leaves", "length_ang": 4.728, "bond_order": 0, "charge": 0.39}, {"atoms": "Si2–Ge1", "group": "GeH₃", "length_ang": 2.399, "bond_order": 0.95, "charge": 0.2}, {"atoms": "Si2–Ge3", "group": "GeH₃", "length_ang": 2.393, "bond_order": 0.97, "charge": 0.23}, {"atoms": "Si2–Ge4", "group": "GeH₃", "length_ang": 2.397, "bond_order": 0.96, "charge": 0.22}, {"atoms": "Si2–O9", "group": "OH", "length_ang": 1.7, "bond_order": 0.7, "charge": -0.83, "hydrogen_bonds_accepted": 1}], "imaginary_modes_counted_as_real_per_cm": ["51i"]}], "barrier": {"at_25_C_kJ_per_mol": {"ωB97M-V": 189.0, "PBE0-D3(BJ)": 193.8, "r²SCAN-D4": 189.8, "LC-ωPBE-D3(BJ)": 204.3, "ωB97M-V in C-PCM": 214.0}, "range_over_the_methods_kJ_per_mol": 25.0, "that_range_as_percent_of_ωB97M-V's_barrier": 13, "by_ωB97M-V_it_runs": "from the separate reactants to saddle 1", "its_parts_by_ωB97M-V_kJ_per_mol": {"energy_in_a_vacuum": 202.1, "the_continuum": -76.8, "zero_point_energy": 2.9, "thermal_enthalpy": -5.0, "minus_T_times_entropy": 65.7}, "the_same_rise_by_the_structures'_B3LYP-D4_kJ_per_mol": 202.4}, "rates": [{"celsius": 25, "barrier_by_ωB97M-V_kJ_per_mol": 189.0, "log10_of_the_rate_per_second_with_1_mol_per_L_of_etchant": {"ωB97M-V": -20.3, "PBE0-D3(BJ)": -21.2, "r²SCAN-D4": -20.5, "LC-ωPBE-D3(BJ)": -23.0, "ωB97M-V in C-PCM": -24.7}, "log10_of_the_dilute_rate_constant_from_the_separate_reactants_by_ωB97M-V_L_per_mol_s": -20.3}, {"celsius": 80, "barrier_by_ωB97M-V_kJ_per_mol": 200.3, "log10_of_the_rate_per_second_with_1_mol_per_L_of_etchant": {"ωB97M-V": -16.8, "PBE0-D3(BJ)": -17.5, "r²SCAN-D4": -16.9, "LC-ωPBE-D3(BJ)": -19.0, "ωB97M-V in C-PCM": -20.5}}, {"celsius": 160, "barrier_by_ωB97M-V_kJ_per_mol": 216.5, "log10_of_the_rate_per_second_with_1_mol_per_L_of_etchant": {"ωB97M-V": -13.2, "PBE0-D3(BJ)": -13.7, "r²SCAN-D4": -13.3, "LC-ωPBE-D3(BJ)": -15.0, "ωB97M-V in C-PCM": -16.2}}], "net_reaction": {"about": "That bond's reaction with the neutral reagent, between separate molecules in the continuum with no explicit water, each at 1 mol/L but for water, which is pure. Against eight measured equilibria, ωB97M-V's net reactions are 28 kJ/mol (109%) too favourable for the four in which HF replaces a borate's OH, and 6 (47%) off on average for the rest.", "smiles": "O + [GeH3][Si]([GeH3])([GeH3])[GeH3] >> O[Si]([GeH3])([GeH3])[GeH3] + [GeH4]", "free_energy_at_25_C_kJ_per_mol": {"ωB97M-V": -40.4, "PBE0-D3(BJ)": -23.0, "r²SCAN-D4": -36.6, "LC-ωPBE-D3(BJ)": -29.8, "CCSD(T)": -34.1, "ωB97M-V in C-PCM": -44.6}, "energy_without_thermal_terms_by_ωB97M-V_kJ_per_mol": -18.7}, "other_saddles_or_held_points": {"about": "These are the structures' own B3LYP-D4 energies, with no thermal terms, above the reactants' complex. None is on the paths above.", "list": [{"between": ["the products' complex", "an intermediate with the bond broken and a new group on the centre"], "is_a_saddle": true, "energy_kJ_per_mol": 137.2, "changing_bonds_ang": ["Ge–H 2.04", "O–H 1.39", "O–H 1.11", "O–H 1.08"]}, {"between": ["the products' complex", "an adduct"], "is_a_saddle": true, "energy_kJ_per_mol": 162.4, "changing_bonds_ang": ["Si–Ge 2.87", "O–H 1.03", "O–H 1.55", "O–H 1.55", "O–H 1.03"]}, {"between": ["the reactants' complex", "a side reaction's product"], "is_a_saddle": true, "energy_kJ_per_mol": 171.7, "changing_bonds_ang": ["Si–Ge 2.55", "O–H 1.26", "O–H 1.16"]}, {"between": ["the reactants' complex", "an adduct"], "is_a_saddle": true, "energy_kJ_per_mol": 171.8, "changing_bonds_ang": ["Si–O 1.81", "O–H 1.24", "O–H 1.18"]}, {"between": ["the reactants' complex", "an intermediate with the bond broken and a new group on the centre"], "is_a_saddle": false, "energy_kJ_per_mol": 175.1, "changing_bonds_ang": ["Si–Ge 4.71"]}, {"between": ["the reactants' complex", "an intermediate with the bond broken and a new group on the centre"], "is_a_saddle": false, "energy_kJ_per_mol": 178.0, "changing_bonds_ang": ["Si–Ge 4.71"]}]}, "starts_in_the_search": 7933, "series": ["Si–GeH₃, with H or GeH₃ on the centre, in which what changes is the number of GeH₃ groups on the centre", "Si–GeH₃, with OH or GeH₃ on the centre, in which what changes is the number of GeH₃ groups on the centre", "Si–GeH₃, with F or GeH₃ on the centre, in which what changes is the number of GeH₃ groups on the centre", "Si–GeH₃, with GeH₃ or OSiH₃ on the centre, in which what changes is the number of OSiH₃ groups on the centre", "Si(GeH₃)₃–GeH₃ with each etchant"], "structures_ang": {"the separate cluster": ["Ge 1.841 -1.456 0.457", "Si -0.002 -0.003 0.002", "Ge -2.052 -1.191 0.312", "Ge 0.139 0.776 -2.253", "Ge 0.071 1.870 1.486", "H 1.792 -1.970 1.913", "H 1.818 -2.680 -0.484", "H 3.182 -0.719 0.255", "H -2.167 -1.719 1.758", "H -2.137 -2.396 -0.649", "H -3.263 -0.273 0.038", "H 0.094 -0.407 -3.244", "H -1.035 1.722 -2.582", "H 1.457 1.546 -2.484", "H 1.375 2.672 1.290", "H -1.120 2.818 1.228", "H 0.008 1.409 2.958"], "the reactants' complex": ["Ge -1.980 1.666 -0.040", "Si -1.263 -0.093 1.413", "Ge -0.020 0.808 3.247", "Ge 0.106 -1.691 0.275", "Ge -3.207 -1.205 2.255", "O 2.062 0.690 -2.451", "O -0.372 0.271 -3.172", "O 3.197 -1.620 -2.299", "O 2.047 1.795 -0.126", "H -0.798 2.478 -0.611", "H -2.785 1.099 -1.227", "H -2.890 2.645 0.734", "H 0.300 -0.294 4.280", "H 1.318 1.409 2.764", "H -0.815 1.921 3.963", "H 1.558 -1.187 0.151", "H 0.132 -3.024 1.055", "H -0.430 -1.985 -1.143", "H -2.808 -2.342 3.221", "H -4.117 -0.221 3.020", "H -4.030 -1.822 1.103", "H 2.047 1.117 -1.518", "H 1.095 0.517 -2.740", "H 2.533 -0.214 -2.381", "H -0.420 -0.152 -4.045", "H -0.782 -0.365 -2.562", "H 2.925 -2.031 -1.461", "H 4.167 -1.578 -2.256", "H 1.216 2.289 -0.024", "H 2.014 1.121 0.574"], "saddle 1": ["Ge 0.027 -2.029 0.771", "Si -0.352 0.325 1.035", "Ge -2.241 0.795 2.440", "Ge -0.010 2.121 -0.520", "Ge -2.644 -0.475 -1.340", "O 2.490 -0.329 -1.563", "O 3.158 -0.049 1.140", "O 0.217 -0.876 -2.692", "O 1.032 0.624 2.195", "H 0.755 -2.409 -0.524", "H -1.327 -2.757 0.833", "H 0.885 -2.488 1.974", "H -3.274 1.658 1.695", "H -2.912 -0.503 2.923", "H -1.732 1.581 3.670", "H 0.652 1.727 -1.846", "H 0.898 3.153 0.194", "H -1.364 2.794 -0.811", "H -3.334 -1.625 -2.185", "H -3.487 0.750 -1.880", "H -3.437 -0.717 0.002", "H 2.743 0.545 -1.909", "H 3.135 -0.946 -1.948", "H 1.086 -0.646 -2.195", "H 2.966 -0.194 0.181", "H 3.454 -0.908 1.484", "H 0.153 -0.279 -3.462", "H -0.634 -0.683 -2.090", "H 1.101 1.491 2.636", "H 1.998 0.350 1.792"], "the products' complex": ["Ge -0.160 -2.697 0.240", "Si 1.117 -0.866 -0.637", "Ge 2.438 0.138 1.087", "Ge 2.493 -1.619 -2.450", "Ge -3.559 -0.293 -1.042", "O -1.438 0.517 2.512", "O -0.945 2.039 0.507", "O 0.889 3.712 1.172", "O 0.096 0.378 -1.187", "H -0.926 -2.302 1.520", "H 0.802 -3.851 0.595", "H -1.180 -3.215 -0.794", "H 1.594 0.453 2.339", "H 3.563 -0.835 1.491", "H 3.079 1.451 0.588", "H 3.436 -2.734 -1.956", "H 3.347 -0.464 -3.012", "H 1.626 -2.184 -3.594", "H -3.809 1.223 -0.958", "H -2.611 -0.590 -2.218", "H -2.924 -0.785 0.266", "H 1.762 3.293 1.091", "H -0.606 0.371 2.992", "H -1.147 1.453 1.327", "H -4.895 -1.022 -1.273", "H -0.558 1.418 -0.195", "H -0.214 2.711 0.762", "H 0.925 4.484 0.584", "H -1.668 -0.356 2.149", "H -0.525 0.171 -1.905"]}, "run_times": ["search by a learned potential (OrbMol-v2) plus a model of solvation (30 atoms): 759 s on 32 vCPUs (AMD EPYC).", "convergence of saddles, with the descents to their ends, by B3LYP-D4 in C-PCM water, in PySCF, 8 runs (30 atoms): 711 to 4,059 s each on 16 vCPUs (AMD EPYC, Intel Xeon).", "relaxation of the lowest candidates by B3LYP-D4 in C-PCM water, in PySCF, 4 runs (30 atoms): 315 to 1,351 s each on 16 vCPUs (AMD EPYC, Intel Xeon).", "vibrations by B3LYP-D4 in C-PCM water, in PySCF, 3 runs (30 atoms): 899 to 1,250 s each on 32 vCPUs (AMD EPYC, Intel Xeon).", "def2-TZVPD single points in PySCF, in four functionals in SMD water, and in ωB97M-V also in C-PCM and a vacuum, 7 runs (30 atoms): 728 to 1,138 s each on 8 vCPUs (AMD EPYC, Intel Xeon).", "search by a learned potential (OrbMol-v2) plus a model of solvation, 3 runs (13 to 17 atoms): 23 to 310 s each on 16 vCPUs (AMD EPYC).", "relaxation of the lowest candidates by B3LYP-D4 in C-PCM water, in PySCF, 2 runs (15 to 17 atoms): 36 to 55 s each on 8 vCPUs (AMD EPYC, Intel Xeon).", "vibrations by B3LYP-D4 in C-PCM water, in PySCF, 2 runs (15 to 17 atoms): 199 to 313 s each on 16 vCPUs (Intel Xeon).", "relaxation of the lowest candidates by B3LYP-D4 in C-PCM water, in PySCF, 3 runs (3 to 13 atoms): 17 to 107 s each on 4 vCPUs (AMD EPYC).", "vibrations by B3LYP-D4 in C-PCM water, in PySCF, 3 runs (3 to 13 atoms): 7 to 149 s each on 4 vCPUs (AMD EPYC, Intel Xeon).", "search by a learned potential (OrbMol-v2) plus a model of solvation, 2 runs (3 to 5 atoms): 10 to 15 s each on 4 vCPUs (AMD EPYC).", "def2-TZVPD single points in PySCF, in four functionals in SMD water, and in ωB97M-V also in C-PCM and a vacuum, 5 runs (3 to 17 atoms): 18 to 274 s each on 4 vCPUs (AMD EPYC)."]}